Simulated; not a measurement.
{"title": "Selective deposition: a molecule's loss from a full layer of thiophene on bare Cu(111), by H₂ [hydrogen]", "notation": "A star marks what is bound to the surface. Where an atom or a bond is called the face's, it may be the layer's.", "scope": "Only a few sorts of loss were searched, and “the by-product” is whatever leaves the layer. The co-reactant has to react within the layer. Any that splits elsewhere on the metal and diffuses in is left out. No other isomer of what leaves was searched.", "series": [{"series": "Selective deposition: a molecule's loss from a layer of thiophene on each surface, by H₂ [hydrogen]", "what_changes": "the surface"}, {"series": "Selective deposition: a molecule's loss from a layer of each inhibitor on bare Cu(111), by H₂ [hydrogen]", "what_changes": "the inhibitor"}, {"series": "Selective deposition: a molecule's loss from a layer of thiophene on bare Cu(111), by each co-reactant", "what_changes": "the co-reactant"}], "method": {"slab": "The slab was cut from the bulk crystal, with 4 atomic layers. The lowest 2 are held at the bulk's places. Its pattern was then repeated in a wider cell. It carries a layer of C₄H₃S from thiophene, held by C–Cu and S–Cu bonds (thiophene → C₄H₃S* + ½ H₂), with 7 in the cell, or 4.7 per nm². Learned potentials proposed that packing, and it's full by our own criterion. For each sort of loss up to three molecules were tried, from the half that the potential finds better held (or the nearest pairs, for a disulfide), and the easiest is given. A weaker one may go sooner, and the last ones later. For this record DFT relaxed all but the 54 held atoms of the slab's 164 (Cu₁₀₈C₂₈H₂₁S₇), in a periodic cell of 13.08 by 13.08 Å at 120° (1.48 nm²) that is 27.5 Å high.", "dft": "Plane-wave PAW DFT, with a cutoff of 510 eV (around which the plane waves fade out), a 2×2 mesh of k-points shifted from Γ by 0.5 and 0.5 of a step, Gaussian smearing of 0.2 eV and a dipole correction. Each gas is one molecule in a box, at the same cutoff. Structures were converged on r²SCAN+rVV10's own forces, to 0.03 eV/Å unless a doubt says otherwise, by our optimiser, in which a learned potential only chooses the next point. Each energy is then a single point with a search for lower electronic states, magnetic ones included. The values in optB88-vdW, rev-vdW-DF2 and RPBE are such single points on r²SCAN+rVV10's structures, and not those methods' own minima or saddles. RPBE has no dispersion term, so can put a state that dispersion binds, as it does a large adsorbed molecule, far too high.", "search_for_poses": "The bound state is the lowest unreacted one that the searches for reactions met, so only places near the reacting sites were tried.", "search_for_reactions": "The sorts of reaction were chosen by rule, from the molecule's groups and the face's sites. Each was searched with the potential PET-MAD (PET-MAD-S 1.6, learned from r²SCAN without spin), with D3(BJ) added, from many docked starts at a few sites of each kind, by climbing from half-made bonds and by driving them. DFT followed the likeliest paths of the likeliest sorts, going by their tops and by how firmly their products are held. A product is its own path's, and a lower one may lie at another site. A saddle has a negative curvature in DFT, and was followed down on both sides. No barrier was searched for between the gas, the bound state and a path's own start. A lower path, or another reaction altogether, may exist.", "warnings": "The optimiser's points go through the program's interface for dynamics, which can warn of a trajectory's energy whenever the search jumps to an unrelated structure. A real change of electronic state at a given structure shows against its single point, and is then listed as a doubt.", "states": "All of these are r²SCAN+rVV10's, unless a key names another method. An atom's number is its place in the cell, and a bonded neighbour is any atom within about 1.3 times the sum of the covalent radii, which at a saddle can be a mere contact. Energies count from the surface before the step, with any arriving gas far away. An imaginary wavenumber is from DFT's curvature along a direction that the optimiser's model gave, so its size is a lower limit. Where a molecule has no bound empty level, its LUMO is a state of its box. The dipole is the whole cell's, and is positive where its positive end is on top. Lists of vibrations hold the other atoms still, and so can give a smaller imaginary one. Positions are those of the molecule and the atoms that hold it, with the vacuum along +z."}, "known_errors": ["This method's transition states missed our check against measurements: r²SCAN+rVV10 put 18 of 19, mostly of small molecules on silicon and metals, lower against the gas than experiments do, and was off by 0.38 eV on average (76% of their mean size, or 3.7 decades in a rate at 250 °C), and rev-vdW-DF2 by 0.30 eV (59%). A second check judged r²SCAN+rVV10's mean errors by pass marks that we fixed beforehand. Its measurements are mostly of small molecules, and its desorptions mostly of weakly bound ones, near 200 K. The 55 free-energy barriers to desorption from metals were 22% off, mostly too high, which passes, but is no better than guessing one value for all (rev-vdW-DF2 was 30% off, mostly too low, and misses). Without Au and Ag r²SCAN+rVV10's error is 32%, which would miss. The 31 on bare oxides and graphite were 18% off, which passes (rev-vdW-DF2 was 29% off, and misses). The 20 prefactors of desorption were 1.5 decades off, mostly too high, which only just passes, but is no better than guessing one value for all. The 16 free-energy barriers to a first reaction on metals were 26% off, mostly too low, which misses (rev-vdW-DF2 was 26% off, mostly too low, and misses). The 14 free-energy barriers to a layer's decomposition on metals were 51% off, mostly too high, which misses, and is no better than guessing one value for all (rev-vdW-DF2 was 50% off, and misses). The worst was four times too high, in a perfect layer that left its fragments no free site, and 3 more layers gave no value. The 10 chances that a precursor reacts at a collision were 4.2 decades off, too high in 8, which misses, and is no better than guessing one value for all (rev-vdW-DF2 was 4.0 decades off, too high in 8, and misses). About half of those references are our estimates from the dose that saturates a face, whereas the calculation is for its best site. The 12 chances that H₂ or CH₄ reacts at a collision with a metal were 1.6 decades off, too high in 12, which passes (rev-vdW-DF2 was 1.0 decades off, too high in 10, and passes). The 43 full layers' densities were 27% off, which misses. On metals the outcome was right for 42 of 43 molecules that react on heating, and 18 of 27 that leave whole, which misses. Another 5 of its slowest cases hadn't ended. No rate was checked for a precursor of Mo, Ru or Hf, on a native oxide, or for any precursor on a layer.", "Outside the rates, energies are electronic ones, extrapolated to no smearing, with no zero-point, thermal or entropy terms and no spin–orbit coupling. They hold for this slab and coverage, and the slab's size wasn't varied for this case.", "The layer is one small, perfect patch, and its neighbours' rearranging adds noise to every energy. A molecule beside a gap, a step or an earlier loss may go much sooner. One that has made further bonds to the face or to its neighbours, which this layer leaves out, may go much later.", "These are calculated steps on ideal slabs, and no forecast of whether or where a film grows, even where the methods agree. A rule that we built on such steps called 22 of 50 published cases of selective deposition rightly (44%), where always saying “no selectivity” gets 25."], "doubts": ["Some of these results are doubtful; see the notes after them."], "binding": {"value": {"quantity": "adsorption energy, which is negative where it binds. With its sign turned it's the barrier to desorption, if none lies in the way of adsorption", "eV": {"r²SCAN+rVV10": -0.04, "optB88-vdW": -0.07, "rev-vdW-DF2": -0.05, "RPBE": 0.01}, "agreement": "The slab's 3 methods with dispersion agree on the sign, and span 0.03 eV, about a value near zero."}, "held_by": "no bond or hydrogen bond, going by distances", "shortest_distances_Å": {"its H to the face's H": 2.58}, "states": {"the surface alone": {"bonded_neighbours_Å": {"C113": "H116 1.08, C109 1.37, S112 1.71", "H130": "C125 1.08"}, "bader_charges_e": {"C113": -0.27, "H130": 0.04}, "work_function_eV": 3.18, "dipole_e_Å": 1.43}, "the free molecule": {"bonded_neighbours_Å": {"H165": "H166 0.74"}, "bader_charges_e": {"H165": 0.0}, "homo_lumo_gap_eV": {"r²SCAN+rVV10": 10.91}}, "the bound molecule": {"bonded_neighbours_Å": {"C113": "H116 1.08, C109 1.37, S112 1.71", "H130": "C125 1.08", "H165": "H166 0.74"}, "bader_charges_e": {"C113": -0.27, "H130": 0.04, "H165": 0.01, "sum over the atoms from the gas": 0.0}, "work_function_eV": 3.2, "dipole_e_Å": 1.42}}, "vibrations": {"method": "r²SCAN+rVV10, harmonic, with imaginary wavenumbers written as negative", "moving_atoms": "H2", "zero_point_energy_less_the_reactants_eV": 0.04, "wavenumbers_per_cm": [4391, 224, 209, 122, 81, 76]}, "positions_Å": "C109 -1.14 4.35 16.13; S112 -3.03 3.42 14.72; C113 -2.46 3.99 16.23; H116 -3.10 4.00 17.10; C125 0.81 1.09 15.88; H130 0.51 1.84 16.60; H165 -1.29 2.18 18.42; H166 -1.08 1.94 19.09"}, "reactions": [{"sort": "the group's replacement by the co-reactant", "equation": "C₄H₃S* + H₂ → thiophene + H*", "reacting_bonds": {"where_the_path's_search_began": "at a Cu atom bonded to one C and nine Cu, for the first molecule that was tried", "bonds_to_form": ["H166–C111"], "bonds_to_break": ["H165–H166"], "pairs_that_the_search_drew_together": ["H165–Cu83"], "bonds_free_to_break_or_stay": ["C111–Cu82", "C111–Cu83", "S112–Cu94"]}, "outcome": "One saddle was found on the path. The product has a lower form, which a learned potential found and DFT relaxed, and the way to it wasn't calculated.", "values": [{"quantity": "barrier, from the bound molecule to the highest saddle", "eV": {"r²SCAN+rVV10": 1.03, "optB88-vdW": 1.25, "rev-vdW-DF2": 1.13, "RPBE": 1.42}, "agreement": "The slab's 3 methods with dispersion span 0.22 eV, or 21% of r²SCAN+rVV10's value."}, {"quantity": "energy of the highest saddle, from the reactants apart", "eV": {"r²SCAN+rVV10": 0.98, "optB88-vdW": 1.18, "rev-vdW-DF2": 1.08, "RPBE": 1.43}, "agreement": "The slab's 3 methods with dispersion agree on the sign, and span 0.20 eV, or 20% of r²SCAN+rVV10's value. RPBE, without dispersion, has the same sign as r²SCAN+rVV10."}, {"quantity": "reaction energy with all the products on the surface, from the reactants apart", "eV": {"r²SCAN+rVV10": -0.71, "optB88-vdW": -0.74, "rev-vdW-DF2": -0.7, "RPBE": -1.14}, "agreement": "The slab's 3 methods with dispersion agree on the sign, and span 0.04 eV, or 6% of r²SCAN+rVV10's value. RPBE, without dispersion, has the same sign as r²SCAN+rVV10."}, {"quantity": "reaction energy with the by-product in the gas, from the reactants apart", "eV": {"r²SCAN+rVV10": 0.0, "optB88-vdW": 0.02, "rev-vdW-DF2": -0.08, "RPBE": -1.68}, "agreement": "The slab's 3 methods with dispersion lie on both sides of zero, and span 0.10 eV."}, {"quantity": "the same, with the product in its settled form", "eV": {"r²SCAN+rVV10": -0.16, "optB88-vdW": -0.1, "rev-vdW-DF2": -0.21, "RPBE": -1.86}, "agreement": "The slab's 3 methods with dispersion agree on the sign, and span 0.11 eV, or 69% of r²SCAN+rVV10's value. RPBE, without dispersion, has the same sign as r²SCAN+rVV10."}, {"quantity": "desorption energy of the by-product, which includes the surface's relaxation afterwards, with no barrier searched for", "eV": {"r²SCAN+rVV10": 0.71, "optB88-vdW": 0.77, "rev-vdW-DF2": 0.61, "RPBE": -0.54}, "agreement": "The slab's 3 methods with dispersion agree on the sign, and span 0.16 eV, or 23% of r²SCAN+rVV10's value. RPBE, without dispersion, has the opposite sign to r²SCAN+rVV10."}], "states": [{"state": "the path's start", "is": "a minimum", "energy_eV": -0.04, "lengths_Å": {"H166–C111": 5.5, "H165–H166": 0.74, "H165–Cu83": 6.21, "C111–Cu82": 2.13, "C111–Cu83": 2.01, "S112–Cu94": 2.73}, "bonded_neighbours_Å": {"Cu82": "C111 2.13, 9 Cu at 2.47 to 2.58", "Cu83": "C111 2.01, 9 Cu at 2.47 to 2.58", "Cu94": "9 Cu at 2.44 to 2.56", "C111": "C110 1.40, S112 1.75, Cu83 2.01, Cu82 2.13", "S112": "C113 1.71, C111 1.75", "H165": "H166 0.74", "H166": "H165 0.74"}, "bader_charges_e": {"Cu82": 0.15, "Cu83": 0.15, "Cu94": 0.05, "C111": -0.48, "S112": 0.21, "H165": 0.01, "H166": -0.01, "sum over the atoms from the gas": 0.0}, "work_function_eV": 3.2, "dipole_e_Å": 1.42}, {"state": "the saddle", "is": "a saddle", "energy_eV": 0.98, "lengths_Å": {"H166–C111": 1.58, "H165–H166": 1.02, "H165–Cu83": 1.75, "C111–Cu82": 2.19, "C111–Cu83": 2.14, "S112–Cu94": 2.86}, "angles_deg": {"H165–H166–C111": 162, "Cu82–C111–H166": 115, "Cu83–C111–H166": 50}, "imaginary_wavenumber_per_cm": 1034, "bonded_neighbours_Å": {"Cu82": "C111 2.19, 9 Cu at 2.44 to 2.59", "Cu83": "H166 1.64, H165 1.75, C111 2.14, 9 Cu at 2.44 to 2.60", "Cu94": "9 Cu at 2.44 to 2.55", "C111": "C110 1.40, S112 1.75, Cu83 2.14, Cu82 2.19", "S112": "C113 1.71, C111 1.75", "H165": "Cu83 1.75", "H166": "Cu83 1.64"}, "bader_charges_e": {"Cu82": 0.14, "Cu83": 0.21, "Cu94": 0.03, "C111": -0.47, "S112": 0.24, "H165": -0.2, "H166": 0.11}, "work_function_eV": 3.15, "dipole_e_Å": 1.46}, {"state": "the path's end", "is": "a minimum", "energy_eV": -0.71, "lengths_Å": {"H166–C111": 1.08, "H165–H166": 3.03, "H165–Cu83": 1.67, "C111–Cu82": 4.16, "C111–Cu83": 3.78, "S112–Cu94": 5.45}, "bonded_neighbours_Å": {"Cu82": "9 Cu at 2.47 to 2.54", "Cu83": "H165 1.67, 9 Cu at 2.48 to 2.57", "Cu94": "9 Cu at 2.44 to 2.57", "C111": "H166 1.08, C110 1.37, S112 1.71", "S112": "C111 1.71, C113 1.71", "H165": "Cu83 1.67, Cu103 1.71, Cu86 1.74", "H166": "C111 1.08"}, "bader_charges_e": {"Cu82": -0.02, "Cu83": 0.08, "Cu94": -0.03, "C111": -0.24, "S112": 0.23, "H165": -0.3, "H166": 0.09}, "work_function_eV": 3.37, "dipole_e_Å": 1.29, "other_bonds_since_the_reactants": "Cu86–H165, Cu93–C159 and Cu103–H165 formed"}, {"state": "the surface after the step", "is": "a minimum", "lengths_Å": {"H165–Cu83": 1.67}, "bonded_neighbours_Å": {"Cu82": "9 Cu at 2.48 to 2.55", "Cu83": "H165 1.67, 9 Cu at 2.48 to 2.57", "Cu94": "9 Cu at 2.45 to 2.57", "H165": "Cu83 1.67, Cu103 1.71, Cu86 1.74"}, "bader_charges_e": {"Cu82": -0.02, "Cu83": 0.08, "Cu94": -0.02, "H165": -0.3}, "work_function_eV": 3.31, "dipole_e_Å": 1.34, "other_bonds_since_the_reactants": "Cu86–H165, Cu93–C159 and Cu103–H165 formed, and Cu92–C159 parted"}, {"state": "the leaving gas", "is": "a molecule of C₄H₄S", "lengths_Å": {"H166–C111": 1.08}, "bonded_neighbours_Å": {"C111": "H166 1.08, C110 1.37, S112 1.71", "S112": "C111 1.71, C113 1.71", "H166": "C111 1.08"}, "bader_charges_e": {"C111": -0.24, "S112": 0.26, "H166": 0.06}, "homo_lumo_gap_eV": {"r²SCAN+rVV10": 4.87}}, {"state": "the settled product", "bonded_neighbours_Å": {"Cu82": "H165 1.73, 9 Cu at 2.49 to 2.56", "Cu83": "H165 1.73, 9 Cu at 2.49 to 2.54", "Cu94": "9 Cu at 2.44 to 2.54", "H165": "Cu84 1.73, Cu83 1.73, Cu82 1.73"}, "bader_charges_e": {"Cu82": 0.1, "Cu83": 0.09, "Cu94": -0.01, "H165": -0.31}, "work_function_eV": 3.27, "dipole_e_Å": 1.36}], "vibrations_at_its_top": {"method": "r²SCAN+rVV10, harmonic, with imaginary wavenumbers written as negative", "moving_atoms": "C4H5S", "zero_point_energy_less_the_reactants_eV": 0.04, "wavenumbers_per_cm": [3211, 3183, 3169, 1574, 1474, 1403, 1322, 1281, 1193, 1080, 1076, 914, 875, 857, 830, 815, 787, 713, 704, 608, 570, 508, 459, 194, 142, 123, 107, 77, 60, -1040]}, "positions_Å": {"the saddle": "Cu82 -1.47 4.99 12.27; Cu83 -1.46 2.56 12.21; Cu94 -3.68 3.76 12.10; C109 -1.15 4.53 16.20; C110 -0.65 4.23 14.92; C111 -1.58 3.68 14.03; S112 -3.10 3.53 14.89; C113 -2.48 4.20 16.33; H114 -0.55 4.96 16.99; H115 0.38 4.41 14.64; H116 -3.11 4.32 17.20; H165 -0.92 1.30 13.31; H166 -1.14 2.18 13.78", "the surface after the step": "Cu82 -1.47 5.01 12.10; Cu83 -1.46 2.53 12.14; Cu86 0.73 1.28 12.26; Cu94 -3.63 3.75 12.11; Cu103 -1.43 0.02 12.10; H165 -0.81 1.30 13.06"}}], "rates": {"about": "Rates are by transition-state theory, from each named method's energies on r²SCAN+rVV10's structures, with a value for each temperature. The spread is the range of the methods' logarithms. rev-vdW-DF2 and optB88-vdW are close kin, so their agreement shows little. Gases are ideal, with their translation, rigid rotation, symmetry number and spin. Calculated vibrations are r²SCAN+rVV10's harmonic ones, of the whole molecule and of the surface's light atoms that it engages. A small imaginary one counts as real, and any under 50 cm⁻¹ is raised to that. Every site is taken to cover 0.2 nm², to match the calculated one, to ignore its neighbours and to trap each molecule that strikes it while it's empty. Desorption follows from that by detailed balance. “At once” marks a constant over kT/h, about 10¹³ s⁻¹, where this theory fails and no spread is given. A reaction's rate is how fast an unreacted site is converted for good, if that were its only reaction. A layer's group that leaves as a molecule counts as lost only once it's in the gas. The rate includes the wait for a molecule, so it can't exceed the collisions, and methods that all reach that limit may still differ on the barrier. Tunnelling, other conformers and a weakly bound molecule's free gliding are left out, so the spread isn't the whole error. These are single steps on an ideal face, and not rates of growth.", "celsius": [150, 250, 350, 450], "gas_pressure_Pa": 10, "log10_collisions_with_a_site_per_second": [5.3, 5.2, 5.2, 5.1], "the_whole_molecule": {"vibrations": "calculated", "entropy_of_adsorption_J_per_mol_K_at_250_C_and_1_bar": -62, "desorption": {"log10_prefactor_per_second_at_250_C": 12.2, "log10_rate_constant_per_second": {"r²SCAN+rVV10": [12.7, 12.7, 12.6, 12.5], "rev-vdW-DF2": [12.7, 12.6, 12.5, 12.5], "optB88-vdW": [12.5, 12.5, 12.4, 12.4], "spread": [0.2, 0.2, 0.2, 0.1]}}, "log10_share_of_sites_taken_if_it_did_not_react": {"r²SCAN+rVV10": [-7.5, -7.5, -7.4, -7.4], "rev-vdW-DF2": [-7.4, -7.4, -7.4, -7.3], "optB88-vdW": [-7.2, -7.2, -7.2, -7.2], "spread": [0.3, 0.3, 0.2, 0.2]}}, "reactions": [{"equation": "C₄H₃S* + H₂ → thiophene + H*", "vibrations": "calculated", "over_its_transition_state_from_the_bound_molecule": {"log10_prefactor_per_second_at_250_C": 9.8, "arrhenius_activation_energy_eV_at_250_C": {"r²SCAN+rVV10": 0.94, "rev-vdW-DF2": 1.04, "optB88-vdW": 1.15}, "log10_rate_constant_per_second": {"r²SCAN+rVV10": [-1.3, 0.8, 2.3, 3.3], "rev-vdW-DF2": [-2.6, -0.2, 1.4, 2.6], "optB88-vdW": [-3.9, -1.3, 0.5, 1.8], "spread": [2.6, 2.1, 1.8, 1.5]}}, "log10_reverse_rate_constant_per_second": {"r²SCAN+rVV10": [-6.1, -2.6, -0.2, 1.5], "rev-vdW-DF2": [-7.1, -3.4, -0.9, 0.9], "optB88-vdW": [-8.8, -4.8, -2.1, -0.1], "spread": [2.7, 2.2, 1.9, 1.6]}, "desorption_of_its_by_product": {"log10_prefactor_per_second_at_250_C": 15.7, "arrhenius_activation_energy_eV_at_250_C": {"r²SCAN+rVV10": 0.61, "rev-vdW-DF2": 0.51, "optB88-vdW": 0.66}, "log10_rate_constant_per_second": {"r²SCAN+rVV10": [8.5, 9.9, 10.8, 11.4], "rev-vdW-DF2": [9.6, 10.8, 11.6, 12.1], "optB88-vdW": [7.8, 9.3, 10.3, 11.0], "spread": [1.8, 1.5, 1.3, 1.1]}}, "log10_chance_that_a_colliding_molecule_reacts_before_it_leaves": {"r²SCAN+rVV10": [-14.1, -11.8, -10.3, -9.2], "rev-vdW-DF2": [-15.3, -12.8, -11.1, -9.9], "optB88-vdW": [-16.4, -13.7, -11.9, -10.6], "spread": [2.3, 1.9, 1.6, 1.4]}, "log10_rate_per_site_per_second": {"r²SCAN+rVV10": [-8.8, -6.6, -5.2, -4.1], "rev-vdW-DF2": [-10.0, -7.6, -6.0, -4.8], "optB88-vdW": [-11.2, -8.5, -6.7, -5.4], "spread": [2.4, 1.9, 1.5, 1.3]}}]}, "notes_on_the_results": {"doubts": ["The layer is crowded, in that its weakest molecule gains 0.3 eV less than a lone one in r²SCAN+rVV10. Any one molecule's loss can relieve that, so a fast loss may only thin the layer."]}, "run_times": ["r²SCAN+rVV10 relaxation, with the learned potential PET-MAD choosing the steps, 7 runs (157 to 166 atoms): 208 to 1,912 s each on 16 vCPUs (AMD EPYC, Intel Xeon).", "r²SCAN+rVV10 single point, with a search for lower electronic states, 10 runs (157 to 166 atoms): 899 to 3,618 s each on 16 vCPUs (AMD EPYC, Intel Xeon).", "r²SCAN+rVV10 relaxation of a molecule in the DFT code, with the learned potential PET-MAD choosing the steps, 2 runs (2 to 9 atoms): 15 to 73 s each on 8 vCPUs (AMD EPYC, Intel Xeon).", "r²SCAN+rVV10 single point of a molecule in the DFT code, with a search for lower electronic states, 2 runs (2 to 9 atoms): 15 to 97 s each on 8 vCPUs (AMD EPYC, Intel Xeon).", "search for the step's paths with the learned potential PET-MAD and D3(BJ) (166 atoms): 7,443 s on 32 vCPUs (AMD EPYC).", "r²SCAN+rVV10 search for saddles and their ends in the DFT code, with the learned potential PET-MAD choosing the steps (166 atoms): 18,258 s on 16 vCPUs (Intel Xeon).", "anneals by molecular dynamics, and relaxations with a learned potential, and not DFT (157 atoms): 22 s on one shared H100.", "rev-vdW-DF2 single point, with a search for lower electronic states, 2 runs (157 to 164 atoms): 586 to 1,034 s each on 16 vCPUs (AMD EPYC, Intel Xeon).", "optB88-vdW single point, with a search for lower electronic states, 2 runs (157 to 164 atoms): 650 to 789 s each on 16 vCPUs (Intel Xeon).", "RPBE single point, with a search for lower electronic states, 2 runs (157 to 164 atoms): 751 to 1,863 s each on 16 vCPUs (Intel Xeon).", "rev-vdW-DF2 single point of a molecule in the DFT code, with a search for lower electronic states, 2 runs (2 to 9 atoms): 9 to 26 s each on 8 vCPUs (AMD EPYC).", "optB88-vdW single point of a molecule in the DFT code, with a search for lower electronic states, 2 runs (2 to 9 atoms): 10 to 26 s each on 8 vCPUs (AMD EPYC).", "RPBE single point of a molecule in the DFT code, with a search for lower electronic states, 2 runs (2 to 9 atoms): 5 to 21 s each on 8 vCPUs (AMD EPYC).", "rev-vdW-DF2 single points on 4 structures in the DFT code, with a search for lower electronic states (166 atoms): 2,335 s on 16 vCPUs (AMD EPYC).", "optB88-vdW single points on 4 structures in the DFT code, with a search for lower electronic states (166 atoms): 2,239 s on 16 vCPUs (AMD EPYC).", "RPBE single points on 4 structures in the DFT code, with a search for lower electronic states (166 atoms): 2,361 s on 16 vCPUs (AMD EPYC).", "r²SCAN+rVV10 force constants by finite differences in the DFT code, 5 runs (157 to 166 atoms): 309 to 2,778 s each on 16 vCPUs (AMD EPYC, Intel Xeon).", "r²SCAN+rVV10 force constants by finite differences in the DFT code, 2 runs (2 to 9 atoms): 29 to 476 s each on 8 vCPUs (AMD EPYC, Intel Xeon)."]}